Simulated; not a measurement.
{"formula": "Mg6CdIn", "space_group": "P-6m2", "property": "Bader charges", "method": {"name": "r²SCAN, with Bader's analysis of the density", "program": "our DFT code", "known_error": "In our tests on over 100 crystals, our DFT code's and VASP's mean charges of an element differed by 0.01 e in the median, and by about 0.3 e at most, in perchlorates, where our DFT code's match a calculation with all the electrons."}, "notes": ["A Bader charge is not an oxidation state: in a salt it's usually smaller, and in an alloy it also counts how the atoms share the space.", "Our own script averages the atoms' charges, and gives any maximum of the density on a bond between two like atoms of a non-metal or metalloid to those atoms.", "Electrons between the atoms, as in an electride, count as an atom's unless the density has a maximum there."], "structure": {"cell": {"a": 6.295, "c": 5.083}, "sites": [["Mg", "3j", 0.5003, 0.4997, 0], ["Mg", "3k", 0.8348, 0.1652, 0.5], ["Cd", "1a", 0, 0, 0], ["In", "1d", "1/3", "2/3", 0.5]], "relaxed_in": "r²SCAN", "starting_structure": "a calculated one from the Materials Project"}, "values": {"mean_charges_e": {"Mg": 1.18, "Cd": -3.56, "In": -3.52}, "mean_basin_volumes_Å3": {"Mg": 10.4, "Cd": 55.5, "In": 56.5}}, "ground_state": {"method": "r²SCAN", "program": "our DFT code", "energy_above_hull_meV_per_atom": 0, "magnetic_order": "none"}, "run_times": {"this_property": ["Our DFT code, r²SCAN single point with Bader charges (8 atoms, 640 k-points): 31 s on 4 vCPUs (Intel Xeon)."]}}